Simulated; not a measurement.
{"formula": "Sr3Al3Ge2SbO14", "space_group": "P321", "property": "surface energy and band edges", "of": {"face": "(0 1 -1 1)", "terminations": ["O, with Sr at 0.27 Å beneath it as cut", "O, with Al at 0.34 Å beneath it as cut"]}, "method": {"name": "r²SCAN on a slab, with HSE06 for the band edges that are marked so", "program": "dft", "known_error": "We haven't tested such a face's values against measurement."}, "notes": ["The cut parts a slightly buckled plane of atoms, and a face that ends in the whole plane can have very different values.", "The cut breaks 8.2 Sr–O (2.53 to 2.91 Å), 4.1 Al–O (1.76 to 1.79 Å), 1.4 Ge–O (1.72 Å) and 1.4 Sb–O (1.98 Å) bonds per nm², for the two new faces together.", "The slab's two sides differ, so its energy and stress are their means, and any pair of numbers is in the order of the terminations.", "The slab is bare and stoichiometric. A learned potential (PET-OMat) chose its cut and starting positions, from which r²SCAN relaxed it, with its middle held. A reconstruction may have been missed.", "The values leave out spin–orbit coupling.", "The remaining notes are on the crystal's structure and ground state.", "The gap in r²SCAN is typically 20 to 30% too narrow, by our tests."], "caution": "Some of these results are doubtful; see the notes after them.", "values": {"mean_surface_energy_J_per_m2": 1.54, "ionisation_energy_eV": null, "electron_affinity_eV": null, "mean_tensile_surface_stress_averaged_over_directions_N_per_m": 0.6, "outer_atoms_move_out_from_slab_middle_A": [{"O": -0.24}, {"O": -0.06}]}, "structure": {"cell": {"a": 8.311, "c": 5.051}, "sites": [["Sr", "3e", 0.4259, 0, 0], ["Al", "3f", 0.7512, 0, 0.5], ["Ge", "2d", "1/3", "2/3", 0.4771], ["Sb", "1a", 0, 0, 0], ["O", "2d", "1/3", "2/3", 0.8167], ["O", "6g", 0.0968, 0.2195, 0.7633], ["O", "6g", 0.1586, 0.6998, 0.334]], "relaxed_in": "r²SCAN", "starting_structure": "a calculated one from the Materials Cloud three-dimensional crystals database, as copied in the data set Massive Atomic Diversity", "slab": {"atoms": 115, "thickness_A": 20.7, "surface_cell": {"a": 8.31, "b": 9.73, "gamma": 115.3}}}, "ground_state": {"method": "r²SCAN", "program": "dft", "energy_above_hull_meV_per_atom": 0, "magnetic_order": "none"}, "notes_on_the_results": {"notes": ["Once relaxed, the slab seems to have an electric field inside, which tilts its levels from one face to the other. So its levels are unreliable, and aren't given as values.", "Relaxing forms new Al–O bonds of 1.85 Å in place of severed ones.", "It moves O atoms by up to 1.0 Å, so the values are of a face that has rearranged, and may no longer end as it was cut.", "The slab has a gap of at most 0.2 eV, because its faces have states of their own or charge passes between them. Moments or a larger reconstruction could widen the gap and lower the energy."]}, "run_times": {"this_property": ["The learned potential PET-OMat, first guess at the structure, which DFT may not use (23 atoms): 11 s on 4 vCPUs (Intel Xeon).", "The learned potential PET-OMat, screening and relaxations of candidate slabs, 5 runs (at most 128 atoms): from 2.1 min (1 face) to 12 min (12 faces) on 16 vCPUs (AMD EPYC), summing to 22 min.", "r²SCAN relaxation in a fixed cell, 5 runs (cell with vacuum): from 44 s (46 atoms, 8 k-points, 7 steps) to 5.3 min (115 atoms, 20 k-points, 6 steps) on 16 vCPUs (AMD EPYC), summing to 12 min.", "r²SCAN single point, 19 runs: from 33 s (69 atoms, 12 k-points, cell with vacuum) to 8.8 min (138 atoms, 36 k-points, cell with vacuum) on 16 vCPUs, summing to 63 min.", "r²SCAN single point, 7 runs: from 16 s (23 atoms, 48 k-points) to 66 s (23 atoms, 108 k-points) on 4 vCPUs (AMD EPYC), summing to 4.1 min.", "r²SCAN single point with band energies, 2 runs (cell with vacuum): 84 s (69 atoms, 12 k-points, bands at 22 k-points) and 10 min (115 atoms, 42 k-points, bands at 17 k-points) on 16 vCPUs (AMD EPYC).", "r²SCAN single point with band energies (23 atoms, 36 k-points, bands at 1 k-point): 16 s on 4 vCPUs (AMD EPYC).", "HSE06 single point with band energies (23 atoms, 36 k-points, bands at 2 k-points): 2.6 min on 16 vCPUs (Intel Xeon).", "HSE06 single point, 2 runs (cell with vacuum): 10 min (46 atoms, 6 k-points) and 1.7 h (69 atoms, 9 k-points) on 16 vCPUs (AMD EPYC).", "Together these used 60 vCPU-hours.", "These runs were for 6 cuts of its faces together."]}}